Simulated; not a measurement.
{"formula": "TiCoAl", "space_group": "P6_3/mmc", "property": "optical response and colour of a metal", "method": {"name": "r²SCAN", "program": "dft", "known_error": "In our tests on 21 metals, its reflectance near 633 nm missed the measured one by 4 percentage points in the median, but by 19 to 28 in copper, TiN and AuAl₂, and in an earlier test by 38 in VN."}, "notes": ["The spectrum is that of independent particles, without local fields or spin–orbit coupling. The free electrons' damping isn't calculated, but taken as 0.1 eV. The transitions between bands are smeared by 0.1 eV, and their lifetimes, which would smooth peaks and dips, are left out.", "A reflectance is a flat surface's at normal incidence, and the colour is that of its mirror reflection in daylight. They and ε are means over polarisations. The film is free-standing and has that mean ε, and the sunlight is AM1.5G. The sphere is far smaller than the wavelength, and a value for a range is a mean over photon energy.", "These are the figures of the magnetic order that is given, and can change much with that order. The plasma energy and colour can be far off if the moments are false.", "The remaining notes are on the crystal's structure and ground state.", "r²SCAN puts the magnetic metals Cr, Fe and Co too low in energy beside many of their compounds, so one that has been made can seem unstable, most of all where that element is among its competing phases.", "r²SCAN can give a metal moments that are too large, or that the real one lacks, and can choose the wrong order."], "caution": "Some of these results are doubtful; see the notes after them.", "values": {"unscreened_plasma_energy_of_free_electrons_eV": null, "polarisation_of_plasmon_and_onset": "none, as they are those of the mean ε", "lowest_plasmon_eV": null, "interband_onset_eV": null, "reflectance_percent": {"450 nm": 56, "550 nm": 55, "633 nm": 56, "650 nm": 55}, "permittivity_at_633_nm": {"ε1": 11, "ε2": 29}, "interband_ε2": {"0.5 eV": 23, "0.75 eV": 32, "1 eV": 30, "1.25 eV": 32, "1.5 eV": 27, "2 eV": 29, "3 eV": 20, "5 eV": 9.7}, "colour_CIELAB": {"L*": 79, "a*": 0, "b*": -1, "C*": 1}, "sunlight_absorbed_by_an_opaque_piece_percent": 45, "daylight_through_a_10_nm_film_percent": 16, "width_of_hyperbolic_range_eV": 0.0, "absorption_of_a_small_sphere_in_water_um2_per_um3": {"400 to 700 nm": 10, "700 to 1350 nm": 3.3}, "mean_interband_ε2_from_800_to_2500_nm": 29}, "structure": {"cell": {"a": 4.206, "c": 10.762}, "sites": [["Ti", "4f", "1/3", "2/3", 0.103], ["Co", "4f", "1/3", "2/3", 0.6385], ["Al", "2a", 0, 0, 0], ["Al", "2b", 0, 0, 0.25]], "relaxed_in": "r²SCAN", "starting_structure": "a calculated one from the Alexandria database"}, "ground_state": {"method": "r²SCAN", "program": "dft", "energy_above_hull_meV_per_atom": 77, "magnetic_order": "antiferromagnetic"}, "notes_on_the_results": {"notes": ["In this method it is a semimetal, whose few free carriers depend on how the Fermi level is smeared. Their plasma energy comes out about 1.4 eV (1.3 across c and 1.6 along c), which is too rough to count as a value, and the plasmon gets none either.", "Up to 8 eV, the mean ε₂ of the transitions between bands has a local peak of 33 at 1.2 eV. It is already over 1 at 0.3 eV, the lowest energy that is looked at, so no onset is given.", "At 633 nm, depending on the polarisation, it reflects 53% across c and 62% along c, a contrast of 9 points.", "The absorption of a small sphere of it in water has no strong, clear peak between 0.5 and 5 eV, but rises to 54 μm² per μm³ by 5 eV. The sphere's plasmon needs ε₁ near −3.5 and a small ε₂.", "From 4.23 eV to 4.71 eV, ε₁ is negative for one polarisation and positive for another, and that is the widest of several such stretches. But to count as hyperbolic it has to be larger in size than ε₂ in both, and no such range is 0.05 eV wide. Within that stretch it comes nearest at 4.64 eV, where ε is −3.5 + 13i across c and 0.89 + 9.6i along c."]}, "run_times": {"this_property": ["r²SCAN single point with independent-particle optics (12 atoms, 720 k-points, 157 bands, k·p interpolation between the k-points, spin-polarised): 71 s on 16 vCPUs (AMD EPYC)."]}}